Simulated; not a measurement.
{"formula": "As2Se2S", "space_group": "R3m", "property": "infrared spectrum", "method": {"name": "r²SCAN+rVV10, from the harmonic vibrations at Γ and the Born charges, with the response to a field in r²SCAN", "program": "dft", "known_error": "In our tests of r²SCAN on 200 measured infrared and Raman lines of 41 crystals, half of the frequencies were within 1.6% and nine in ten within 7%, soft ones worst, but no intensity was compared with a measurement."}, "notes": ["By symmetry, the optical modes are 4A1 + 4E, seen in both Raman and infrared spectra.", "Only a few kinds of bond are examined in naming a mode's motion, so it may also stretch others.", "The lines are at their harmonic, transverse frequencies, and a negative one is imaginary. Stability away from Γ wasn't calculated. Intensities are areas, averaged over directions and for a mole of the formula as it's written. A relative one has the largest as 100. Brackets give the direction of the field that is absorbed. Only the main shares of the kinetic energy are given."], "caution": "Some of these results are doubtful; see the notes after them.", "structure": {"cell": {"a": 3.719, "c": 27.732}, "sites": [["As", "3a", 0, 0, 0], ["As", "3a", 0, 0, 0.2053], ["Se", "3a", 0, 0, 0.3865], ["Se", "3a", 0, 0, 0.602], ["S", "3a", 0, 0, 0.8248]], "relaxed_in": "r²SCAN+rVV10", "starting_structure": "a calculated one from the Open Quantum Materials Database"}, "values": {"infrared_active_lines": 8, "strongest_line_cm-1": null, "as_calculated_for_the_unstable_structure": {"strongest_line_cm-1": null, "its_intensity_km_per_mol": null, "total_intensity_km_per_mol": 7721, "highest_polar_longitudinal_frequency_cm-1": 300, "lines": [{"frequency_cm-1": -63, "symmetry": "E (⊥ c)", "relative_intensity": 100, "raman_active": true, "kinetic_energy": "As 57%, Se 28%", "motion": "stretches As–Se"}, {"frequency_cm-1": 70, "symmetry": "E (⊥ c)", "relative_intensity": 5, "raman_active": true, "kinetic_energy": "As 73%, Se 15%"}, {"frequency_cm-1": 114, "symmetry": "A1 (∥ c)", "relative_intensity": 0, "raman_active": true, "kinetic_energy": "As 47%, Se 39%"}, {"frequency_cm-1": 152, "symmetry": "E (⊥ c)", "relative_intensity": 0, "raman_active": true, "kinetic_energy": "Se 83%, As 17%"}, {"frequency_cm-1": 175, "symmetry": "A1 (∥ c)", "relative_intensity": 1, "raman_active": true, "kinetic_energy": "Se 74%, As 17%", "motion": "stretches As–Se"}, {"frequency_cm-1": 184, "symmetry": "E (⊥ c)", "relative_intensity": 4, "raman_active": true, "kinetic_energy": "S 64%, Se 27%", "motion": "stretches As–S and As–Se"}, {"frequency_cm-1": 247, "symmetry": "A1 (∥ c)", "relative_intensity": 1, "raman_active": true, "kinetic_energy": "As 55%, Se 37%", "motion": "stretches As–Se"}, {"frequency_cm-1": 298, "symmetry": "A1 (∥ c)", "relative_intensity": 0, "raman_active": true, "kinetic_energy": "S 60%, As 36%", "motion": "stretches As–S"}]}}, "ground_state": {"method": "r²SCAN+rVV10", "program": "dft", "energy_above_hull_meV_per_atom": 79, "magnetic_order": "none"}, "notes_on_the_results": {"notes": ["The mode at 63i cm⁻¹ would give the strongest line if its frequency were real. No line or strength counts as a value, since the structure is unstable.", "The Born charges, as means over directions and each element's atoms, are 6.23 for As, −3.88 for Se and −4.70 for S. A line's dipole needn't follow from the mean Born charges, since their principal values run from 2.06 to 9.05 for As, from −5.29 to −0.33 for Se and from −6.53 to −1.05 for S.", "An imaginary frequency means that in r²SCAN+rVV10 the crystal would distort along that vibration. Moving the atoms along the vibration at 63i cm⁻¹ would lower the space group to Cm, or further, depending on how its components are combined.", "The remaining notes are on the crystal's structure and ground state.", "Another structure of this formula, one from our own calculations in space group P1, lies 77 meV per atom below the crystal.", "At its size, the gap in r²SCAN+rVV10 is typically 20 to 40% too narrow, by our tests, and can be under half the real one."]}, "run_times": {"this_property": ["r²SCAN+rVV10 finite-difference Γ-point phonons with their ground state (5 atoms, 338 k-points): 25 s on 16 vCPUs (AMD EPYC).", "r²SCAN DFPT permittivity and Born charges with their ground state (5 atoms, 338 k-points, 1,728-point k-mesh for the density and further k-points of its own for the field's response): 39 s on 16 vCPUs (AMD EPYC).", "Together these used 17 vCPU-minutes."]}}